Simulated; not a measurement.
{"formula": "Ca2Pt3Si", "space_group": "R-3m", "property": "phonon-limited electrical resistivity", "method": {"name": "Harmonic phonons and their coupling to the electrons by linear response in r²SCAN, without spin–orbit coupling, and then the Boltzmann equation, whose result our own script scales to the converged plasma energy", "program": "dft", "known_error": "In our tests it gave 0.35 to 1.6 times the measured resistivities of 37 compounds, and typically 0.85 times."}, "notes": ["The mesh of phonons stands for a supercell 12 Å wide. The electrons' smearing of 0.4 eV, with which the phonons were calculated, can hide a weak charge-density wave. For the sums over the Fermi surface, the phonons and their coupling were interpolated onto a much denser mesh.", "The resistivity that is given without an axis is the inverse of the conductivity's mean over directions, the mean free path is a mean too, and the plasma energy a root mean square.", "Spin–orbit coupling is left out, which may matter with Pt.", "In our tests on 20 superconductors, λ in r²SCAN was typically 1.5 times the value inferred from experiment."], "caution": "Some of these results are doubtful; see the notes after them.", "structure": {"cell": {"a": 5.572, "c": 11.991}, "sites": [["Ca", "6c", 0, 0, 0.3747], ["Pt", "9d", 0.5, 0, 0.5], ["Si", "3a", 0, 0, 0]], "relaxed_in": "r²SCAN", "starting_structure": "a calculated one from the Open Quantum Materials Database"}, "values": {"resistivity_300K_microohm_cm": 22, "resistivity_by_axis_300K_microohm_cm": {"a": 29, "c": 14}, "resistivity_rise_300K_percent_per_K": 0.36, "resistivity_77K_microohm_cm": 3.6, "resistivity_of_8nm_wire_along_best_of_three_axes_300K_microohm_cm": 22, "current_weighted_mean_free_path_300K_nm": 7.2, "drude_lifetime_300K_fs": 9.0, "electronic_thermal_conductivity_by_wiedemann_franz_300K_W_per_m_K": 33, "plasma_energy_eV": 5.0, "plasma_energy_by_axis_eV": {"a": 4.0, "c": 6.5}, "root_mean_square_fermi_speed_1e6_m_per_s": 0.62, "states_of_both_spins_at_fermi_level_per_eV_per_atom": 0.44, "electron_phonon_coupling_lambda": 0.47, "transport_electron_phonon_coupling": 0.51, "phonon_energy_below_which_half_of_the_transport_coupling_lies_meV": 15, "phonon_energy_below_which_half_of_the_resistivity_at_77K_lies_meV": 10}, "ground_state": {"method": "r²SCAN", "program": "dft", "energy_above_hull_meV_per_atom": 5, "magnetic_order": "none"}, "notes_on_the_results": {"notes": ["In μΩ cm, the resistivity is 1207 times the transport coupling, λ_tr, over the square of the plasma energy in eV, times 0.96 for how fully 300 K excites the phonons, and times 0.93 for the rest: the current favours the states that scatter least, and the bands change within kT of the Fermi level. The rise with temperature and the value at 77 K are by Ziman's formula, which at 77 K lay 10 to 80% above the full Boltzmann equation in our tests.", "The wire is a square one along c, the best of three directions at right angles, whose walls scatter every electron diffusely. Wires in other directions may differ: in our two tests on cubic metals, they gave up to 7% more in NiAl, and about twice as much in ReO₃.", "The mean free path isn't scaled to the converged plasma energy, and its convergence with the mesh for the Fermi surface wasn't checked. With an eighth of the points on the mesh for the Fermi surface, the resistivity comes out within 1%, and the wire's differs by under 1%. The full mesh's density of states is within 3% of the converged one. The phonons' own mesh wasn't refined. At q = (0, 0, 1.5) and q = (0.5, 0, 0.5) in the reciprocal axes of the cell that is given, where a distortion would double the primitive cell, the phonons are merely interpolated, so an instability there could be missed."]}, "run_times": {"this_property": ["r²SCAN single point, 2 runs (6 atoms): 5 s (80 k-points) and 15 s (10×10×10 k-mesh) on 4 vCPUs (Intel Xeon).", "r²SCAN relaxation (6 atoms, 500 k-points, 2 steps): 10 s on 4 vCPUs (Intel Xeon).", "r²SCAN DFPT electron–phonon coupling with its ground state, Boltzmann resistivity and Eliashberg equations (6 atoms, 432 k-points, 16-point q-mesh, 8,192-point fine k- and q-mesh): 13 min on 60 vCPUs (Intel Xeon).", "Together these used 13 vCPU-hours."]}}